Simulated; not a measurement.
{"formula": "La12SnSi5", "space_group": "Immm", "property": "altermagnetism and spin splitting", "method": {"name": "r²SCAN", "program": "dft", "known_error": "Its classing of a given order agreed with a second analysis for all 137 antiferromagnets in our tests, so it is as sure as the calculated order and structure."}, "notes": ["The values leave out spin–orbit coupling."], "caution": "The crystal's structure or ground state is in some doubt; see the notes after the results.", "values": {"is_altermagnet": false, "largest_spin_moment_within_a_sphere_μB": 0.19}, "structure": {"cell": {"a": 9.837, "b": 10.24, "c": 10.957}, "sites": [["La", "8l", 0, 0.1989, 0.2725], ["La", "8m", 0.2914, 0, 0.1816], ["La", "8n", 0.2337, 0.3165, 0], ["Sn", "2a", 0, 0, 0], ["Si", "2c", 0.5, 0.5, 0], ["Si", "4h", 0, 0.382, 0.5], ["Si", "4j", 0.5, 0, 0.3909]], "relaxed_in": "r²SCAN", "starting_structure": "a calculated one from the Alexandria database"}, "ground_state": {"method": "r²SCAN", "program": "dft", "energy_above_hull_meV_per_atom": 21, "magnetic_order": "antiferromagnetic", "kind_of_order_is_decided_in_this_method": false}, "notes_on_the_results": {"notes": ["In the calculated order, spins are parallel out to 4.07 Å, and opposed in all of the La1–La1 pairs at 4.98 Å and in all at 5.05 Å. An element's sites are numbered as they come in the structure. The real crystal's pattern can be another.", "It isn't an altermagnet, since an inversion takes one spin's atoms to the other's, which makes the two spins' bands the same at every k-point. None of the orders that were searched is one.", "The remaining notes are on the crystal's structure and ground state.", "The magnetic order is undecided, since the lowest states are too close to rank with confidence. Only some starts reach its moments, and DFT often gives such a metal moments that the real one lacks, so this one's may not be real."]}}